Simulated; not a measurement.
{"formula": "Pd5AlSn", "space_group": "P4/mmm", "property": "relaxed structure and formation energy", "method": {"name": "r²SCAN", "program": "dft", "known_error": "On alloys and other crystals with few anions or none in our tests, it missed measured formation enthalpies by 0.05 eV per atom and volumes by 1.5% on average. Its competing phases and elements may have used any of our builds. Put on one zero, their energies agreed within 0.13 meV per atom in nine of ten, but about one magnetic run in fifty ended in another state."}, "notes": ["A learned potential took the relaxation's first steps, and DFT finished it. No distortion of lower symmetry was looked for, except any that an order of spins or orbitals brings, so the crystal may be unstable against one.", "The values with spin–orbit coupling rest on a further run, with no atom moved. All the others leave it out.", "The hull is built from a list of measured and predicted phases of these elements, in the same method. Most of those were relaxed by a learned potential and then loosely by DFT, which in a few left the potential's cell as it was.", "In our tests the cohesive energies of 22 transition metals missed by 0.4 eV per atom on average, and a compound carries its elements' errors in proportion.", "The states at the Fermi level are averaged over about 0.1 eV.", "A label such as Pd1 counts that element's sites, in the structure's order.", "The formation energy is relative to fcc Pd (ferromagnetic in r²SCAN, unlike the real metal; the moments lower that metal by about 10 meV per Pd atom), fcc Al and grey Sn.", "Our list of phases has no other structure of this formula, so none was compared.", "r²SCAN puts grey tin, the reference for Sn, about 0.1 eV per atom too far below white tin, the metal (against the real difference in Mehl et al., arXiv:2010.07168). So a metal's formation energy can be about 0.1 eV too high for each Sn atom, as our fit to measured intermetallics also finds, with a wide scatter. That changes its energy above the hull only where elemental Sn is a competing phase."], "values": {"formation_energy_eV_per_atom": -0.562, "energy_above_hull_meV_per_atom": 79, "cohesive_energy_eV_per_atom": 4.47, "band_gap_eV": 0.0, "states_at_fermi_level_per_eV_per_atom": 0.3, "unenhanced_sommerfeld_coefficient_mJ_per_K2_per_mol_of_atoms": 0.71, "density_g_per_cm3": 10.01, "volume_Å3_per_atom": 16.07, "magnetic_order": "none", "formation_energy_with_spin_orbit_eV_per_atom": -0.556, "band_gap_with_spin_orbit_eV": 0.0, "states_at_fermi_level_with_spin_orbit_per_eV_per_atom": 0.31, "dimensions_of_bonding": 3, "is_polar": false, "nearest_neighbours_Å": {"Pd–Al": 2.5, "Pd–Pd": 2.82, "Pd–Sn": 2.82}, "neighbours": {"Pd1": "8 Pd at 2.82 Å and 4 Sn at 2.86 Å [cuboctahedron]", "Pd2": "2 Al at 2.50 Å (108° apart), 7 Pd (2 at 2.82, 4 at 2.86 and 1 at 2.93 Å) and 2 Sn at 2.82 Å", "Al": "8 Pd at 2.50 Å [cube]", "Sn": "12 Pd (8 at 2.82 and 4 at 2.86 Å) [cuboctahedron]"}, "lowest_mixture_of_other_formulas": [{"formula": "Pd3Sn", "space_group": "Pm-3m", "share_of_atoms": 0.571, "formation_energy_eV_per_atom": -0.5, "structure_is_from": "the Materials Project"}, {"formula": "Pd2Al", "space_group": "Pnma", "share_of_atoms": 0.429, "formation_energy_eV_per_atom": -0.828, "structure_is_from": "the Materials Project"}], "energy_above_that_mixture_meV_per_atom": 79}, "structure": {"cell": {"a": 4.049, "c": 6.858}, "sites": [["Pd", "1a", 0, 0, 0], ["Pd", "4i", 0, 0.5, 0.2863], ["Al", "1b", 0, 0, 0.5], ["Sn", "1c", 0.5, 0.5, 0]], "relaxed_in": "r²SCAN", "before_relaxation": {"source": "a calculated one from the Alexandria database", "space_group": "P4/mmm", "cell": {"a": 4.084, "c": 6.937}, "sites": [["Pd", "1a", 0, 0, 0], ["Pd", "4i", 0, 0.5, 0.2856], ["Al", "1b", 0, 0, 0.5], ["Sn", "1c", 0.5, 0.5, 0]]}}, "notes_on_the_results": {"notes": ["No lower state came from starting with parallel spins."]}, "run_times": {"relaxation_and_ground_state": ["The learned potential PET-MAD, first guess at the structure, which DFT may not use (7 atoms): 12 s on 4 vCPUs (AMD EPYC).", "r²SCAN single point, 5 runs (7 atoms): from 5 s (294 k-points, light settings) to 12 s (720 k-points) on 4 vCPUs (Intel Xeon), summing to 47 s.", "r²SCAN relaxation (7 atoms, 384 k-points, 4 steps): 15 s on 4 vCPUs (Intel Xeon).", "r²SCAN single point with band energies (7 atoms, 384 k-points, bands at 193 k-points): 18 s on 4 vCPUs (Intel Xeon).", "r²SCAN single point with density of states (7 atoms, 245 k-points, 1,960-point k-mesh for the density of states): 14 s on 4 vCPUs (Intel Xeon).", "r²SCAN+SOC single point with density of states (7 atoms, 245 k-points, 1,960-point k-mesh for the density of states): 27 s on 16 vCPUs (Intel Xeon).", "Together these used 14 vCPU-minutes."]}}